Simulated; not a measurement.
{"formula": "MgVO3", "space_group": "P-1", "property": "electric field gradients and quadrupole couplings", "method": {"name": "r²SCAN+U (U = 1 eV on V)", "program": "dft", "known_error": "In our tests on 74 crystals, none a known magnet or with a U, 83 quadrupole couplings lay typically 10% from the measured ones, but small ones can be far off, and in four salts with nearly degenerate d orbitals Fe's Mössbauer splittings were mostly 1.6 to 3 times too large."}, "notes": ["The gradients are for atoms at rest. Vzz is the tensor's principal value of largest size. A coupling is the size of eQVzz/h, for the isotope's tabulated quadrupole moment Q (Stone, IAEA, INDC(NDS)-0833, 2021). A site's number counts its element's sites in the structure's order.", "The gradients are those of the magnetic state, whose order, uneven filling of the orbitals or slight distortion can give a site a gradient or an asymmetry that the structure's symmetry forbids. Where it makes a site's atoms differ, the largest is given. An NQR line leaves out the hyperfine field of that order, which would split it.", "The remaining notes are on the crystal's structure and ground state.", "r²SCAN+U can choose the wrong magnetic order, or give one to a crystal that really has none.", "A U can give moments to a compound with one d electron that really has none, as it does the metal SrVO₃, and VO₂, whose ions really pair.", "With a U, an order of the d orbitals can distort a crystal far more than it really does."], "caution": "The crystal's structure or ground state is in some doubt; see the notes after the results.", "structure": {"cell": {"a": 4.935, "b": 5.025, "c": 5.398, "alpha": 62.42, "beta": 64.27, "gamma": 61.15}, "sites": [["Mg", "2i", 0.1499, 0.1411, 0.0675], ["V", "2i", 0.3564, 0.3368, 0.4483], ["O", "2i", 0.0753, 0.4438, 0.2646], ["O", "2i", 0.2704, 0.9363, 0.7396], ["O", "2i", 0.4661, 0.7229, 0.2617]], "relaxed_in": "r²SCAN+U (U = 1 eV on V)", "starting_structure": "a calculated one from the Alexandria database"}, "values": {"sites": {"Mg": {"Vzz_1e21_V_per_m2": -0.88, "asymmetry": 0.55, "isotope": "25Mg", "quadrupole_coupling_size_MHz": 4.21, "highest_NQR_line_MHz": 1.2}, "V": {"Vzz_1e21_V_per_m2": 3.79, "asymmetry": 0.54, "Vzz_axis": "towards a neighbouring O", "isotope": "51V", "quadrupole_coupling_size_MHz": 4.76, "highest_NQR_line_MHz": 0.989}, "O1": {"Vzz_1e21_V_per_m2": 1.68, "asymmetry": 0.8, "isotope": "17O", "quadrupole_coupling_size_MHz": 1.04, "highest_NQR_line_MHz": 0.284}, "O2": {"Vzz_1e21_V_per_m2": -1.98, "asymmetry": 0.72, "isotope": "17O", "quadrupole_coupling_size_MHz": 1.23, "highest_NQR_line_MHz": 0.34}, "O3": {"Vzz_1e21_V_per_m2": -4.0, "asymmetry": 0.08, "isotope": "17O", "quadrupole_coupling_size_MHz": 2.48, "highest_NQR_line_MHz": 0.742}}}, "ground_state": {"method": "r²SCAN+U", "program": "dft", "energy_above_hull_meV_per_atom": 21, "magnetic_order": "antiferromagnetic"}, "notes_on_the_results": {"notes": ["By Löwdin's projections, V's d orbitals hold 3.17 electrons, and dxy + dx²−y² − (dxz + dyz)/2 − dz² is +0.55, with z along the axis of Vzz. These counts move charge from anions to cations, so they compare only between sites with like neighbours, and to about 0.03 electron. A positive imbalance makes Vzz more positive, but uneven p orbitals, which aren't counted, often outweigh it.", "The remaining notes are on the crystal's structure and ground state.", "The crystal's relaxation began in space group R-3 with 10 atoms in the primitive cell, and didn't keep that symmetry.", "The crystal lies 21 meV per atom above another structure of this formula, one from the Materials Project in space group Cmcm.", "Against the structure on which the magnetic orders were first compared, the lowest one's relaxation strains the crystal by up to 2.4% and shifts atoms by up to 0.08 Å.", "The electrons with a U may settle in several states, and this is the lowest that a search found in this cell."]}, "run_times": {"this_property": ["r²SCAN+U single point with electric field gradients (20 atoms, 224 k-points, spin-polarised): 27 s on 16 vCPUs (Intel Xeon).", "r²SCAN+U single point (20 atoms, 224 k-points, spin-polarised): 41 s on 16 vCPUs (Intel Xeon).", "Together these used 18 vCPU-minutes."]}}